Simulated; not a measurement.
{"property": "core-level binding energies and their shifts (XPS)", "surface": "bare wurtzite ZnO(10-10)", "species": "What this step leaves on the surface.", "step": "Further dissociation, on bare wurtzite ZnO(10-10): first MoO₂Cl₂ dissociates at its bond to Cl; and in this step the fragment gives Cl to the face", "equation": "MoO₂Cl* → MoO₂* + Cl*", "notation": "A star marks what is bound to the surface.", "molecules": ["MoO₂Cl₂, dichlorodioxomolybdenum"], "structure_from": "r²SCAN+rVV10 in our DFT code relaxed it, after a search with a learned potential. In that functional the step's energy is -0.61 eV, where a negative one is downhill. That doesn't show that the step occurs, and the product may have lower forms.", "series": ["Core levels after a step on several surfaces: first MoO₂Cl₂ dissociates at its bond to Cl; and in this step the fragment gives Cl to the face, changing the surface", "Core levels after a step on bare wurtzite ZnO(10-10): MoO₂Cl₂ loses one Cl after another, the first as it arrives from the gas, changing the number of ligands already lost"], "slab": "The slab was cut from the bulk crystal, with 4 bilayers, of which the lowest 2 are held. Its back is bare and relaxed. Here its cell has 64 Zn, 66 O, Mo and 2 Cl in all, on 1.34 nm², which makes 0.75 of the added species per nm².", "definition": "A binding energy is the energy that takes one electron out of that atom's core shell, with the other electrons relaxed and the nuclei held, as in the main line of an X-ray photoelectron spectrum (XPS). It counts from the clean face's vacuum level, with the substrate's own lines held where they are on the clean face, as spectra are aligned in practice. A measured spectrum counts from the sample's Fermi level, and so lies several eV lower, so it's the distances between the lines here, the substrate's included, that compare with one. A shift is this line less the other, so that a positive one is a higher binding energy. Its initial-state part is the change in the depth of the shell's Kohn–Sham level without a hole, and its final-state part is the rest, which is negative where the hole is better screened. Satellites, multiplets and vibrations are left out.", "method": "Plane-wave PAW DFT in VASP 6.6.1, in r²SCAN, HSE06 and PBEsol, all on that one structure, with a cutoff of 450 eV, real-space projectors, Gaussian smearing of 0.05 eV, the Γ point, and the Coulomb kernel cut off across the vacuum. The PAW files are Zn, O, Mo_sv and Cl_GW. Each energy is the difference of two self-consistent total energies, with and without the hole (ΔSCF). The hole is spherical and has no spin, and the rest of the core is frozen. The runs have no spin. The electron leaves the slab. Our own classical correction turns the thin slab, with a hole in every cell, into a thick solid with one hole. It treats the hole as a charge in a layered dielectric (after Komsa and Pasquarello, Phys. Rev. Lett. 110, 095505, 2013), whose permittivity is the slab's own answer to a field in r²SCAN. With a hole the bands' fillings are held, with few or no empty bands, so VASP's warnings of too few bands and of their order are expected. The energy is minimised until a step gains under 3 meV, or for at most 16 steps (twice, if those still gain over 30), in PBEsol from the ground state's orbitals, and then in each other functional from the last one's. That aims at the state which grows out of the ground state, though where the hole pulls an empty level down, electrons can drift into it. Charges are Bader's, from critic2, and count the hole's own. They're only a rough guide to a shift, since a hole makes its atom's basin swell, and the border between two atoms of one element moves easily. So a species' gain of Bader electrons overstates what the hole draws from the slab, most of all where its atom is bonded to the surface. A bond here is a distance within about 0.4 Å of the sum of two covalent radii.", "scale": "", "known_errors": "Our lab check was on OH, water and small molecules on oxides, half of them on TiO₂. r²SCAN missed 14 measured shifts between two lines of one element in one sample by 0.30 eV on average, or 11% of their mean size (HSE06 by 0.31 eV and PBEsol by 0.29 eV), and by 1.1 at most, and had the right sign in 14 of the 14 of 0.2 eV or more. It missed 4 distances between lines of unlike elements by 0.34 eV on average, or 0.16% (HSE06 by 0.26 eV and PBEsol by 0.53 eV), and by 0.5 at most. That met our own marks. It had no case like this one, with such a species on this sort of substrate, so these values' errors may be larger. A transition metal's own line in a compound is less sure: r²SCAN missed 6 measured shifts of Ti, Cr, Fe and Co between gases by 0.45 eV on average, or 18% (HSE06 by 0.30 eV). The scale of Mo and Zn is set in a metallic crystal, and carries over to other materials less well. On such scales r²SCAN's binding energies of gases were off from measurements by -0.1 to +0.1 eV for Sn, -1.2 to -0.3 eV for Ti, -1.1 to -0.3 eV for Cr, +0.3 to +0.4 eV for Fe and +0.2 to +0.9 eV for Co (at most 0.3%), and no other element was tested. A distance between such a line and another element's has that error too, and shifts between like compounds should be surer. On the molecules by which we chose the PAW files, r²SCAN's shifts differed on average from those of all-electron PySCF, whose whole core relaxes, by 0.17 eV for Mo (3%; 4 molecules; 0.04 eV in the final-state part alone), 0.09 eV for Cl (3%; 7 molecules; 0.03 eV in the final-state part alone), 0.03 eV for O (2%; 8 molecules; 0.05 eV in the final-state part alone) and 0.14 eV for Zn (6%; 3 molecules; 0.29 eV in the final-state part alone). In tests on a few insulators and semiconductors, a line moved by 0.03 eV on average and 0.16 at most with the holes twice as far apart, at the same coverage (21 holes, in PBEsol); by 0.03 eV on average and 0.10 at most with a thicker slab (9 holes, in PBEsol); by 0.01 eV on average and 0.08 at most with a finer k-mesh (15 holes, in PBEsol); by 0.03 eV on average and 0.13 at most with a cutoff of 600 eV and exact projectors (9 holes, in r²SCAN). Between our thin slabs of one compound, the distance of the substrate's own lines from each other varies by up to about 0.4 eV (0.7 in SrTiO₃). No shift of a surface species from a free molecule was checked against measurements, and such a one also has the error of the face's vacuum level. The lines are for this coverage, and include the field of the species in the other cells. In three PBEsol tests outside metals, a quarter of the coverage moved a line by 0.14 to 0.37 eV, or 14 to 27% of the species' change to the vacuum level. A line also depends on its structure: bonds 0.02 Å shorter moved one molecule's Hf 4f by 0.22 eV.", "doubts_on_the_structure": ["Each line's atom is described by its bonds in the structure that was used."], "not_calculated": "The lines of 1 further sort of atom in or beside the species.", "substrate": {"about": "Its own lines are of a hole on one atom near the clean slab's middle, which is only 5 Å under its outermost atoms, moved by their initial-state shifts to the mean of that element's atoms there.", "binding_energy_eV": {"Zn 2p3/2": {"r²SCAN": 1026.1, "HSE06": 1026.16, "PBEsol": 1026.03}, "O 1s": {"r²SCAN": 535.47, "HSE06": 535.37, "PBEsol": 535.62}}, "electronic_permittivity_in_the_slab's_middle_in_r²SCAN": 4.6, "change_of_the_vacuum_level_from_the_clean_face's_in_r²SCAN_eV": 0.84}, "lines": [{"line": "Mo 3d5/2", "atom": "Mo1", "which_is": "Mo in MoO2, bonded to 2 O, and to 3 O of the surface", "atoms_like_it_with_itself": 1, "bond_lengths_ang": {"O": [1.78, 1.78], "surface O": [1.68, 2.16, 2.21]}, "height_over_the_clean_face's_outermost_heavy_atom_ang": 1.4, "doubt": "Its energy was slow to settle, probably as electrons drifted into a level that the hole pulls down. So every functional's value may include some or all of that transfer, and a measured line may be split, or lie higher. The functionals differ by over 1 eV, which is far more than usual.", "binding_energy_eV": {"r²SCAN": 236.88, "HSE06": 237.73, "PBEsol": 236.41}, "shifts": [{"from": "free MoO2Cl2's Mo bonded to 2 O and 2 Cl", "eV": {"r²SCAN": -2.74, "HSE06": -2.54, "PBEsol": -2.73}, "initial-state_part_in_r²SCAN_eV": -1.02, "final-state_part_in_r²SCAN_eV": -1.72}], "in_r²SCAN": {"bader_charge_without_and_with_the_hole_e": [2.64, 2.35], "species'_gain_of_bader_electrons_with_the_hole": 0.83, "correction_for_the_hole's_images_already_included_eV": 2.54}}, {"line": "Cl 2p3/2", "atom": "Cl2", "which_is": "Cl, bonded to 3 Zn of the surface", "atoms_like_it_with_itself": 1, "bond_lengths_ang": {"surface Zn": [2.33, 2.34, 2.62]}, "height_over_the_clean_face's_outermost_heavy_atom_ang": 0.5, "binding_energy_eV": {"r²SCAN": 204.47, "HSE06": 204.47, "PBEsol": 204.44}, "shifts": [{"from": "free MoO2Cl2's Cl bonded to Mo", "eV": {"r²SCAN": -2.07, "HSE06": -2.12, "PBEsol": -2.13}, "initial-state_part_in_r²SCAN_eV": -0.63, "final-state_part_in_r²SCAN_eV": -1.44}], "in_r²SCAN": {"bader_charge_without_and_with_the_hole_e": [-0.62, 0.03], "species'_gain_of_bader_electrons_with_the_hole": 0.3, "correction_for_the_hole's_images_already_included_eV": 2.43}}, {"line": "O 1s", "atom": "O3", "which_is": "O in MoO2, bonded to Mo, and to Zn of the surface", "atoms_like_it_with_itself": 2, "bond_lengths_ang": {"Mo": [1.78], "surface Zn": [1.95]}, "height_over_the_clean_face's_outermost_heavy_atom_ang": 1.6, "binding_energy_eV": {"r²SCAN": 535.19, "HSE06": 535.16, "PBEsol": 535.31}, "shifts": [{"from": "the substrate's own line", "eV": {"r²SCAN": -0.28, "HSE06": -0.21, "PBEsol": -0.3}, "initial-state_part_in_r²SCAN_eV": -0.29, "final-state_part_in_r²SCAN_eV": 0.01}, {"from": "free MoO2Cl2's O bonded to Mo", "eV": {"r²SCAN": -3.2, "HSE06": -3.28, "PBEsol": -3.15}, "initial-state_part_in_r²SCAN_eV": -1.78, "final-state_part_in_r²SCAN_eV": -1.42}], "in_r²SCAN": {"bader_charge_without_and_with_the_hole_e": [-0.99, -0.65], "species'_gain_of_bader_electrons_with_the_hole": 0.5, "correction_for_the_hole's_images_already_included_eV": 2.56}}, {"line": "Cl 2p3/2", "atom": "Cl4", "which_is": "Cl, bonded to 2 Zn of the surface", "atoms_like_it_with_itself": 1, "bond_lengths_ang": {"surface Zn": [2.33, 2.34]}, "height_over_the_clean_face's_outermost_heavy_atom_ang": 1.9, "binding_energy_eV": {"r²SCAN": 203.7, "HSE06": 203.67, "PBEsol": 203.75}, "shifts": [{"from": "free MoO2Cl2's Cl bonded to Mo", "eV": {"r²SCAN": -2.85, "HSE06": -2.92, "PBEsol": -2.82}, "initial-state_part_in_r²SCAN_eV": -1.54, "final-state_part_in_r²SCAN_eV": -1.31}], "in_r²SCAN": {"bader_charge_without_and_with_the_hole_e": [-0.58, 0.08], "species'_gain_of_bader_electrons_with_the_hole": 0.33, "correction_for_the_hole's_images_already_included_eV": 2.58}}, {"line": "Zn 2p3/2", "atom": "Zn5", "which_is": "surface Zn bonded to 2 O, and to 2 Cl of the species", "atoms_like_it_with_itself": 1, "bond_lengths_ang": {"O": [1.95, 1.96], "species Cl": [2.33, 2.62]}, "height_over_the_clean_face's_outermost_heavy_atom_ang": 0.2, "binding_energy_eV": {"r²SCAN": 1027.16, "HSE06": 1027.24, "PBEsol": 1027.01}, "shifts": [{"from": "the substrate's own line", "eV": {"r²SCAN": 1.06, "HSE06": 1.08, "PBEsol": 0.98}, "initial-state_part_in_r²SCAN_eV": 0.91, "final-state_part_in_r²SCAN_eV": 0.15}], "in_r²SCAN": {"bader_charge_without_and_with_the_hole_e": [1.26, 1.8], "correction_for_the_hole's_images_already_included_eV": 2.41}}, {"line": "O 1s", "atom": "O6", "which_is": "surface O bonded to Mo of the species", "atoms_like_it_with_itself": 1, "bond_lengths_ang": {"species Mo": [1.68]}, "height_over_the_clean_face's_outermost_heavy_atom_ang": 2.7, "binding_energy_eV": {"r²SCAN": 535.52, "HSE06": 535.6, "PBEsol": 535.58}, "shifts": [{"from": "the substrate's own line", "eV": {"r²SCAN": 0.05, "HSE06": 0.23, "PBEsol": -0.04}, "initial-state_part_in_r²SCAN_eV": 0.09, "final-state_part_in_r²SCAN_eV": -0.04}], "in_r²SCAN": {"bader_charge_without_and_with_the_hole_e": [-0.8, -0.51], "correction_for_the_hole's_images_already_included_eV": 2.6}}, {"line": "Zn 2p3/2", "atom": "Zn7", "which_is": "surface Zn bonded to 3 O, and to Cl of the species", "atoms_like_it_with_itself": 3, "bond_lengths_ang": {"O": [1.97, 1.97, 1.99], "species Cl": [2.34]}, "height_over_the_clean_face's_outermost_heavy_atom_ang": 0.0, "binding_energy_eV": {"r²SCAN": 1026.72, "HSE06": 1026.8, "PBEsol": 1026.62}, "shifts": [{"from": "the substrate's own line", "eV": {"r²SCAN": 0.61, "HSE06": 0.63, "PBEsol": 0.59}, "initial-state_part_in_r²SCAN_eV": 0.48, "final-state_part_in_r²SCAN_eV": 0.13}], "in_r²SCAN": {"bader_charge_without_and_with_the_hole_e": [1.27, 1.83], "range_of_the_like_atoms'_initial-state_shifts_from_this_one_eV": [-0.04, 0.23], "correction_for_the_hole's_images_already_included_eV": 2.43}}, {"line": "Zn 2p3/2", "atom": "Zn8", "which_is": "surface Zn bonded to 3 O, and to O of the species", "atoms_like_it_with_itself": 2, "bond_lengths_ang": {"O": [1.87, 2.02, 2.06], "species O": [1.95]}, "height_over_the_clean_face's_outermost_heavy_atom_ang": 0.1, "binding_energy_eV": {"r²SCAN": 1026.03, "HSE06": 1026.07, "PBEsol": 1025.99}, "shifts": [{"from": "the substrate's own line", "eV": {"r²SCAN": -0.07, "HSE06": -0.1, "PBEsol": -0.04}, "initial-state_part_in_r²SCAN_eV": -0.11, "final-state_part_in_r²SCAN_eV": 0.04}], "in_r²SCAN": {"bader_charge_without_and_with_the_hole_e": [1.3, 1.89], "correction_for_the_hole's_images_already_included_eV": 2.41}}], "agreement_of_the_functionals": {"shifts_whose_sign_they_agree_on": 7, "shifts_whose_sign_they_disagree_on": 0, "other_shifts_within_0.1_eV_of_zero_in_one_or_more": 2, "their_mean_span": "0.11 eV, or 8% of the shifts' mean size"}, "clean_face's_top_atoms'_binding_energies_in_r²SCAN_eV": ["O bonded to 3 Zn, 0.0 Å deep: 534.74", "Zn bonded to 3 O, 0.3 Å deep: 1026.92", "Zn bonded to 4 O, 0.8 Å deep: 1025.75", "O bonded to 4 Zn, 1.0 Å deep: 535.83"], "structure": {"about": "In Å, with z along the outward normal. The atoms with lines are numbered, and the rest of the species and the slab's nearest atoms follow.", "cell_ang": [[12.903, 0.0, 0.0], [0.0, 10.392, 0.0], [0.0, 0.0, 23.0]], "atoms": ["Mo1 0.00 0.00 0.00", "Cl2 4.78 -0.91 -0.92", "O3 -1.36 1.14 0.18", "Cl4 3.03 -3.49 0.45", "Zn5 4.62 -3.51 -1.25", "O6 -0.02 -1.08 1.29", "Zn7 1.65 -2.93 -1.36", "Zn8 -1.62 2.36 -1.31", "O 1.38 1.11 0.19", "O -1.66 4.22 -1.43", "Zn 1.57 2.34 -1.30", "O 3.13 -3.54 -2.50", "O 6.33 -3.52 -2.23", "O 0.04 -3.58 -2.31", "O 1.28 -0.97 -1.44", "O -3.22 1.65 -2.32", "O -0.03 1.61 -2.38", "O -1.40 -0.94 -1.42", "Zn 2.96 -0.27 -2.22", "Zn 6.56 -0.23 -2.28", "O 4.77 -5.94 -1.51", "Zn -0.06 -0.28 -2.75", "Zn 3.05 -5.53 -2.37", "Zn 6.47 -5.51 -2.31", "Zn -0.05 4.81 -2.22", "Zn -3.23 4.87 -2.22", "O 3.19 1.66 -2.32", "Zn -3.15 -0.29 -2.14", "Zn -4.83 2.47 -1.73", "Zn -1.58 -2.81 -1.73", "O 1.56 4.18 -1.46", "Zn -0.04 2.35 -4.20", "Zn 3.19 -2.87 -4.28"]}, "run_times": ["the ground state of a slab in VASP, in PBEsol and then r²SCAN and then HSE06, with its answer to a field (133 atoms): 4,521 s on 16 vCPUs (AMD EPYC).", "a core hole of a slab in VASP, in PBEsol and then r²SCAN and then HSE06, 8 runs (133 atoms): 3,638 to 4,460 s each on 16 vCPUs (AMD EPYC, Intel Xeon)."]}